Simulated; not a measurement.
{"property": "capture of carriers at a defect's level", "host": "α-quartz SiO₂", "formula": "SiO2", "space_group": "P3_221", "defect": "As on a site of Si next to a vacancy of O", "symbol": "As_Si–v_O", "level": "(+2/+1)", "method": "Every value is calculated by DFT, and not measured, in our plane-wave PAW DFT code. Each is under its method's name: the screened hybrid HSE06; DD-r²SCAN, which is r²SCAN with a share of 1/ε∞ = 0.417 of unscreened exact exchange; the middle-range hybrid HISS; or plain r²SCAN, whose gap is too narrow. The cell has 144 sites, on r²SCAN's lattice, with one mean-value k-point and smooth cutoffs centred on 510 eV (HSE06 and HISS) and 540 eV (DD-r²SCAN and r²SCAN). Each charge's start came from a search of many sites, shapes and spins in r²SCAN and HSE06, on an earlier build. HSE06 relaxed those starts. To find two states that a downhill path joins, one charge's structure is then given the other charge and relaxed. Each method relaxed both states at those spins, and followed each along the line through the minima, with closed shells kept unpolarised. Lower electronic states were searched for at both minima's structures, and not at the other points. The points take a looser SCF tolerance than the default, which moved a test's energy by under 0.2 meV. Where the carrier leaves its orbital on the defect, the difference of the two curves is extended as a straight line. Levels have Kumagai and Oba's correction (Phys. Rev. B 89, 195205), and count from that method's own band edges. The ions beyond the cell are added, as a second vibration that a point charge displaces, to the relaxation energies, Huang–Rhys factors, light, barriers and cross-sections. Cross-sections follow Alkauskas, Yan and Van de Walle (Phys. Rev. B 90, 075202), on each method's anharmonic curves. All take HSE06's electron–phonon coupling with the bands within 26 meV of the edge, uncorrected for the cell's charge, and a point charge's Sommerfeld factor at HSE06's harmonic mean mass. That analysis is by our own code. There is no spin–orbit coupling, dispersion term, vibrational entropy or narrowing of the gap by vibrations.", "lab_check": {"result": "This kind missed most of the marks that were set before it was compared with measurements. Only its levels passed. The figures are HSE06's, mostly for Si, Ge and GaN, and no gate oxide or silicon nitride was checked.", "levels": "Passed in HSE06 and DD-r²SCAN, and missed in the other two. 55 of 57 were found, and missed by 0.13 eV on average (10% of the gap), and by up to 0.67. DD-r²SCAN's missed by 0.13, HISS's by 0.18 and r²SCAN's by 0.28. Differences within a host missed by 0.14 eV, which is 90% of their mean size, though those over 0.2 eV had the right sign in 93% of pairs. The only three in oxides (Ga₂O₃ and ZnO) were all about 0.4 eV too shallow (34 to 71% of their depth). HSE06's gaps of GaN and AlN are 8% too narrow, and the other hybrids' 5 to 16% too wide. Oxides' gaps may be further off.", "relaxation_energies": "Missed. 20 were too large by 0.17 eV on average (53% of the measured mean), as an offset and not a factor, and the other hybrids' were larger still. In GaN about 0.07 eV of that comes from how the measured ones are defined. Changes within a host were good to 28%, and those over 0.1 eV had the right sign in 96% of pairs. Ten phonon energies were 37% too low, largely as they leave out the ions beyond the cell.", "light": "Missed. All 16 energies were too low, by 0.45 eV on average (17%; DD-r²SCAN's missed by 12% and HISS's by 11%) and by up to 1.3 in ZnO, though changes over 0.2 eV within a host all had the right sign. Ten widths in GaN were within 11% on average, but their order was unreliable.", "cross_sections": "Missed badly. 30 of 44 got a value. The 16 that release under three times their relaxation energy were off by a median factor of 10, and by up to 10⁵. The other 14 were off by a median factor of about 6,000, and by up to 10¹⁰ or more, nearly all too low, as were all 7 at attractive centres.", "barriers": "Missed. The cross-sections' own had a value for only 11, which missed by 0.02 eV on average, or as much as their size. Of the 16 classical barriers on the curves, 8 were under 0.1 eV, and the rest were 0.12 to 2.3 eV. So a high barrier or a small cross-section here doesn't show that the real capture is slow."}, "known_error": "A random sample, of 69 levels of 25 defects, was repeated in HSE06 in a cell about twice as large, at one k-point. In gaps over 2 eV the levels moved by 0.3% of the gap on average, the relaxation energies by 1.5% of their mean and the barriers by 5% of theirs. In narrower gaps those were 1.3%, 7% and 27%, the last mostly in a few cases. Cross-sections typically moved under twofold, but at worst by over 10⁵ (in Ge). By the later, fuller set of those repeats, about one in nine distances between the minima, and one in seven Huang–Rhys factors, moved by 10% or more. Searching 26 crossings in all coordinates changed their barriers by about 20% of their mean, and lowered 5 by over 0.1 eV. In a small cell, VASP's HSE06 repeated 172 sums of the two relaxation energies to 0.3% of their mean in the wider gaps, and to 0.5% in the narrower. In one more it ended in another electronic state, and was 55% higher. A barrier that rests on an extended curve is rough. Searching 61 defects again, with three times the random moves, found a lower state at 7 of their 183 stable charges (4%).", "definitions": "Q is the mass-weighted distance along the straight line from the higher charge's minimum (x = 0) to the lower's (x = 1). A charge's relaxation energy is its energy at the other's structure above its own minimum. Its phonon energy is from the cell's curvature along Q about that minimum, and its Huang–Rhys factor counts the phonons in its relaxation. A barrier on the curves is the least classical energy at which the two states meet, with the carrier at its band's edge. Tunnelling or a crossing off the line can make a real activation energy far lower, and a repulsive centre's field adds to it. Marcus's is (released − λ)²/4λ, for the mean relaxation energy λ, where the two are within twofold. A capture is inverted if it releases more than the final charge's relaxation energy. Light's energies are vertical ones, between the level and that band's edge. They're given where they lie in the gap and both charges keep the carrier on the defect, and don't show that it glows. A width is at half height, for a Gaussian. It takes one vibration along the line for all those in the cell, and so is narrower than they would give wherever soft and stiff ones both take part. A cross-section is for direct capture by many phonons alone, into one final structure, and is the coefficient over √(3kT/m), with the density-of-states mass. It leaves out capture through excited or hydrogen-like states, other vibrations, Auger capture and light, so a real one can be far larger. The carrier is taken to be in its band, though many oxides trap holes by themselves. A host's atom between the sites, with an empty site beside it, has sometimes just swung aside by about 1 Å, with its bonds whole. A small v is a vacancy.", "notes_with_values_in_HSE06_unless_they_name_another_method": ["Some of these results are doubtful; see the notes after them."], "band_gap_eV": {"HSE06": 7.82, "DD-r²SCAN": 10.58, "HISS": 8.97, "r²SCAN": 6.61}, "level_above_valence_band_eV": {"HSE06": 1.04, "DD-r²SCAN": 2.72, "HISS": 1.66, "r²SCAN": 0.26}, "distance_between_the_minima_u½Å": {"HSE06": 2.66, "DD-r²SCAN": 2.84, "HISS": 2.83, "r²SCAN": 2.65}, "longest_move_of_an_atom_Å": {"HSE06": 0.17, "DD-r²SCAN": 0.18, "HISS": 0.18, "r²SCAN": 0.18}, "part_of_each_relaxation_energy_from_ions_beyond_the_cell_eV": 0.33, "states": [{"charge": 2, "net_spin_μB": 1, "structure_in_HSE06": "One Si lies between the sites, with 4 O at 1.58 to 1.81 Å. One As lies between the sites, with 3 O at 1.68 to 1.70 Å. A 2-fold site of O is empty, 2.96 Å from the Si and 2.82 Å from the As. A 4-fold site of Si is empty, 4.38 Å from the Si and 1.24 Å from the As. A 4-fold site of Si is empty, 1.35 Å from the Si and 4.16 Å from the As. Those two atoms are 5.43 Å apart.", "relaxation_is_a_rough_one_from_an_extended_curve_in": "r²SCAN", "relaxation_energy_eV": {"HSE06": 1.17, "DD-r²SCAN": 1.32, "HISS": 1.29, "r²SCAN": 1.02}, "phonon_energy_meV": {"HSE06": 32, "DD-r²SCAN": 32, "HISS": 32, "r²SCAN": 30}, "Huang_Rhys_factor": {"HSE06": 29.0, "DD-r²SCAN": 34.0, "HISS": 33.0, "r²SCAN": 26.0}}, {"charge": 1, "net_spin_μB": 0, "structure_in_HSE06": "One Si lies between the sites, with 4 O at 1.58 to 1.82 Å. One As lies between the sites, with 3 O at 1.75 to 1.78 Å. A 2-fold site of O is empty, 2.96 Å from the Si and 2.92 Å from the As. A 4-fold site of Si is empty, 4.39 Å from the Si and 1.34 Å from the As. A 4-fold site of Si is empty, 1.35 Å from the Si and 4.26 Å from the As. Those two atoms are 5.52 Å apart.", "relaxation_energy_eV": {"HSE06": 1.35, "DD-r²SCAN": 1.51, "HISS": 1.49, "r²SCAN": 1.25}, "phonon_energy_meV": {"HSE06": 35, "DD-r²SCAN": 35, "HISS": 35, "r²SCAN": 33}, "Huang_Rhys_factor": {"HSE06": 32.0, "DD-r²SCAN": 36.0, "HISS": 36.0, "r²SCAN": 30.0}}], "electron_capture": {"reaction": "As_Si–v_O(+2) + e⁻ → As_Si–v_O(+1)", "centre": "attractive", "energy_released_eV": {"HSE06": 6.78, "DD-r²SCAN": 7.86, "HISS": 7.32, "r²SCAN": 6.35}, "barrier_on_the_curves_eV": {"HSE06": "over 2.5", "DD-r²SCAN": "over 2.5", "HISS": "over 2.5", "r²SCAN": "over 2.5"}, "Marcus's_barrier_eV": {"HSE06": "over 2.5", "DD-r²SCAN": "over 2.5", "HISS": "over 2.5", "r²SCAN": "over 2.5"}, "emitted_light_eV": {"HSE06": 5.42, "DD-r²SCAN": 6.35, "HISS": 5.83, "r²SCAN": 5.1}, "its_width_at_0_K_eV": {"HSE06": 0.66, "DD-r²SCAN": 0.69, "HISS": 0.68, "r²SCAN": 0.64}, "absorbed_light_that_frees_the_carrier_eV": {"DD-r²SCAN": 9.19, "HISS": 8.61}, "doubts_on_the_cross_section": "In HSE06 the capture releases over three times its relaxation energy, where one vibration gives far too little, and other routes usually take over. An attractive centre often captures much faster through its hydrogen-like states.", "direct_multiphonon_cross_section_at_300_K_cm²": {"HSE06": "under 1e-24", "DD-r²SCAN": "under 1e-24", "HISS": "under 1e-24", "r²SCAN": "under 1e-24"}, "in_HSE06": {"coupling_eV_per_u½Å": 0.015, "coupling_taken_at": "As_Si–v_O(+1)", "Sommerfeld_factor_at_300_K": 51.0}}, "hole_capture": {"reaction": "As_Si–v_O(+1) + h⁺ → As_Si–v_O(+2)", "centre": "repulsive", "energy_released_eV": {"HSE06": 1.04, "DD-r²SCAN": 2.72, "HISS": 1.66, "r²SCAN": 0.26}, "barrier_on_the_curves_eV": {"HSE06": 0.0, "HISS": 0.03}, "Marcus's_barrier_eV": {"HSE06": 0.01, "DD-r²SCAN": 0.3, "HISS": 0.01, "r²SCAN": 0.17}, "emitted_light_eV": {"DD-r²SCAN": 1.39, "HISS": 0.36}, "its_width_at_0_K_eV": {"DD-r²SCAN": 0.62}, "absorbed_light_that_frees_the_carrier_eV": {"HSE06": 2.4, "DD-r²SCAN": 4.23, "HISS": 3.14, "r²SCAN": 1.51}, "doubts_on_the_cross_section": "A point charge overstates the repulsion of so heavy or weakly screened a carrier.", "direct_multiphonon_cross_section_at_300_K_cm²": {"HSE06": "under 1e-24", "DD-r²SCAN": "under 1e-24", "HISS": "under 1e-24", "r²SCAN": "under 1e-24"}, "in_HSE06": {"coupling_eV_per_u½Å": 0.005, "coupling_taken_at": "As_Si–v_O(+2)", "Sommerfeld_factor_at_300_K": 4.2e-10}}, "agreement_between_methods": {"the_level_lies": {"in the gap's lower half": "HSE06, DD-r²SCAN, HISS and r²SCAN"}, "the_lower_barrier_on_the_curves_is": {"the hole's": "HSE06, DD-r²SCAN, HISS and r²SCAN"}, "the_electron's_capture_is": {"inverted": "HSE06, DD-r²SCAN, HISS and r²SCAN"}, "the_hole's_capture_is": {"not inverted": "HSE06 and r²SCAN", "inverted": "DD-r²SCAN and HISS"}, "range_of_λ_among_the_hybrids_as_percent_of_its_mean": 11}, "atoms_in_HSE06": {"orbital_that_takes_the_carrier": "By Löwdin's projections at x = 0.5 and one k-point, which can make like atoms differ, it has 46% on As1 (mostly s), 15% on O5 (mostly p), 15% on O1 (mostly p) and 13% on O6 (mostly p), and 1% on the half of the atoms that is furthest from the defect.", "bonds_and_near_distances_that_change_most_Å_from_+2_to_+1": ["Si1–As1 5.426 → 5.521", "O6–As1 1.703 → 1.776", "O5–As1 1.702 → 1.774", "O1–As1 1.678 → 1.747", "Si3–O5 1.667 → 1.615", "Si2–O6 1.672 → 1.622", "Si4–O1 1.656 → 1.613"], "shortest_distances_between_a_vacancy's_neighbours_Å": ["Si–As 5.43 → 5.52 (3.06 in the perfect crystal)"], "columns": "atom | place at x = 0, in Å from the defect's middle | move to x = 1, in Å | moments at x = 0 and 1, in μB | Bader charges likewise", "nearest_atoms": ["Si1 | -1.46 1.64 -1.74 | 0.01 0.00 0.00 | 0.00 0.00 | 3.33 3.33", "As1 | 0.90 -2.12 1.40 | -0.03 -0.07 0.10 | 0.43 0.00 | 2.35 1.92", "O1 | -0.44 -1.18 1.78 | 0.02 0.15 -0.06 | 0.14 0.00 | -1.36 -1.47", "O2 | -1.83 2.27 -0.34 | 0.02 0.02 0.00 | 0.00 0.00 | -1.67 -1.67", "O3 | -1.84 0.11 -1.82 | -0.01 0.01 0.01 | 0.00 0.00 | -1.66 -1.66", "O4 | 0.06 1.84 -2.19 | 0.00 -0.01 -0.02 | 0.00 0.00 | -1.66 -1.66", "O5 | 2.21 -1.13 1.83 | -0.01 0.07 -0.01 | 0.15 0.00 | -1.35 -1.47", "O6 | 0.90 -2.13 -0.30 | 0.05 0.07 0.04 | 0.13 0.00 | -1.34 -1.45", "O7 | -2.40 2.60 -2.95 | 0.00 0.01 0.00 | 0.00 0.00 | -1.70 -1.70", "Si2 | 1.91 -3.27 -1.00 | -0.03 0.09 0.02 | 0.01 0.00 | 3.34 3.34", "O8 | -0.21 -4.89 1.59 | -0.04 -0.16 0.03 | 0.04 0.00 | -1.66 -1.68", "Si3 | 3.42 -1.47 2.94 | -0.06 0.03 -0.04 | 0.01 0.00 | 3.35 3.34", "Si4 | -1.78 -1.16 2.76 | 0.07 0.06 -0.06 | 0.01 0.00 | 3.35 3.34", "O9 | 0.25 -6.86 3.33 | 0.11 -0.06 0.04 | 0.00 0.00 | -1.67 -1.67"]}, "curves_in_HSE06": {"columns": "x | Q in u½Å | the cell's energy in eV above its own minimum, of As_Si–v_O(+2) | of As_Si–v_O(+1). Brackets mark a point that the curve leaves out, as one charge's electrons are changing their state there or before it, and a dash one that wasn't obtained.", "points": ["-1.77 | -4.71 | 2.596 | 7.163", "-1.29 | -3.44 | 1.397 | 5.087", "-0.84 | -2.24 | 0.598 | 3.367", "-0.41 | -1.08 | 0.140 | 1.995", "0.00 | 0.00 | 0.000 | 1.021", "0.25 | 0.66 | 0.053 | 0.578", "0.50 | 1.33 | 0.212 | 0.258", "0.75 | 1.99 | 0.476 | 0.065", "1.00 | 2.66 | 0.841 | 0.000", "1.37 | 3.64 | (1.532) | 0.140", "1.76 | 4.68 | (2.318) | 0.598", "2.17 | 5.77 | – | 1.394", "2.60 | 6.92 | – | 2.590"]}, "host_crystal": {"primitive_cell_Å": ["4.9192 0.0000 0.0000", "-2.4596 4.2602 0.0000", "0.0000 0.0000 5.4160"], "supercell_matrix": [[-2, 1, 0], [-2, -3, 0], [2, 1, 2]], "nearest_image_Å": 13, "means_over_directions_in_r²SCAN": {"optical_permittivity": 2.4, "static_permittivity": 4.5, "mean_longitudinal_optical_phonon_meV": 124}, "masses_of_one_band_and_valley_in_HSE06": {"electron": {"density_of_states": 0.49, "harmonic_mean": 0.49}, "hole": {"density_of_states": 4.2, "harmonic_mean": 3.0}}}, "notes_on_the_results": {"notes_with_values_in_HSE06_unless_they_name_another_method": ["In As_Si–v_O(+2), As has left its site.", "This As_Si–v_O(+1) lies 0.55 eV above the lowest that was found at that charge, and so is metastable. The level between the two charges' lowest states is at 0.49 eV from the valence band's edge.", "In As_Si–v_O(+1), As has left its site.", "In HSE06, DD-r²SCAN, HISS and r²SCAN the charge correction of As_Si–v_O(+2) is large or fits poorly, so the level is less sure.", "A level that involves a strongly relaxed state can depend on the cell. "]}, "run_times": ["HSE06 relaxation and search for lower electronic states in our DFT code, 4 runs (143 atoms): 17 to 35 s each on one H100.", "HSE06 in our DFT code: both charges' relaxations, the points of both curves, and the searches for lower electronic states (143 atoms): 110 s on one H100.", "HSE06 relaxation of the perfect supercell, and band edges in the primitive cell, in our DFT code (144 atoms): 15 s on one H200.", "HSE06 electron–phonon couplings with the band edges in our DFT code (143 atoms): 109 s on one H100.", "DD-r²SCAN in our DFT code: both charges' relaxations, the points of both curves, and the searches for lower electronic states (143 atoms): 208 s on one H100.", "DD-r²SCAN relaxation of the perfect supercell, and band edges in the primitive cell, in our DFT code (144 atoms): 14 s on one H200.", "HISS in our DFT code: both charges' relaxations, the points of both curves, and the searches for lower electronic states (143 atoms): 177 s on one H100.", "HISS relaxation of the perfect supercell, and band edges in the primitive cell, in our DFT code (144 atoms): 24 s on one H200.", "r²SCAN in our DFT code: both charges' relaxations, the points of both curves, and the searches for lower electronic states (143 atoms): 800 s on 32 vCPUs (Intel Xeon).", "r²SCAN relaxation of the perfect supercell, and band edges in the primitive cell, in our DFT code (144 atoms): 10 s on 32 vCPUs (AMD EPYC)."]}